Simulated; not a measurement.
{"film": "amorphous In–Ga–Zn oxide (In:Ga:Zn = 2:1:1)", "defect": "two H in an oxygen vacancy", "method": "Plane-wave PAW DFT in VASP 6.6.1, with the potentials In_d, Ga_d_GW, Zn, O and H, at 450 eV, in a periodic amorphous cell of about 72 metal atoms, made self-consistent at the one k-point (¼, ¼, ¼). Each run begins with a rough one in PBEsol, which in a charged cell gives a BRMIX warning, as it starts from neutral atoms. Every run is a single point at a structure that r²SCAN relaxed in our DFT code, in a cell that a learned potential had quenched. A defect's structure is a minimum from a search about one site. It needn't be the lowest there, nor its charge the stable one. The cell has one defect for about 100 O, and a uniform background cancels any charge. Its O are matched to the perfect film's by the least movement, which also names any vacant site, and a distance from the defect is from the nearest of that site and its H. r²SCAN and LAK are meta-GGAs, and HSE06 is a screened hybrid. A shift is a core electron's binding energy, as XPS sees it, less its element's mean in the perfect cell. An initial-state shift has no hole, and is that of the depth of r²SCAN's 1s level, for the metals too. A shift with the hole comes from the cost in total energy of taking an electron from one atom's O 1s, In 3d, Ga 2p or Zn 2p shell and out of the cell, while the valence electrons relax, without spin, and the atoms and the other core electrons are held. That cost less the 1s level's depth is set against its mean over eight O, or two atoms of that metal, drawn at random from the perfect cell, and the difference is added to the initial-state shift. A defect's cell is aligned with the perfect one on the levels of the half of the atoms that lie furthest from the defect. The atoms described are any hydroxyl's O, the nearest metal to any H on metal and, where electrons are trapped, the nearby metal or pair of metals whose spheres gain most s electrons in r²SCAN. Beside an H, those must also match the metals that hold the electrons in our DFT code. If that leaves no O or no metal, the most changed one is added, which is that within 4 Å whose 1s level the defect moves most, up or down. In, Ga and Zn count as bonded to O within 2.65, 2.35 and 2.5 Å, and to H within 2.45, 2.2 and 2.25, and H to O within 1.3.", "film's_making": "The film is modelled by 8 cubic, periodic and stoichiometric cells of 171 atoms, with no surface and no hydrogen of their own. A learned potential cooled each from a melt, at 10 K/ps from 1,900 to 700 K, at no pressure. r²SCAN relaxed the cells to zero pressure, though a cube keeps a shear stress of about 1 GPa, and aged them: it put a vacancy (neutral, and +2) or a proton at each O, or a hydride beside each metal atom, relaxed, undid that and relaxed again, and kept any form that was over 0.04 eV lower with no O–O or metal–metal bond. A wider search can still find lower ones. A sputtered or ALD film isn't made so, and its structure may differ.", "known_errors": "An initial-state shift can have the wrong sign beside a defect: in our first 450 or so defects, r²SCAN's hole added 0.4 to 1.0 eV at a hydroxyl, and took 0.3 to 1.0 eV from a metal with trapped electrons, 0.2 ± 0.1 from a hydride's metal and 0.1 ± 0.2 from an O beside a vacancy. Beside a charged defect that was alone, with no free carriers, the shifts would be roughly 0.2 eV higher for each positive charge and lower for each negative one, which can be 100% of them, and that isn't added. The few drawn atoms leave the zero of the shifts with a hole unsure by about 0.04 eV, or 8% of a shift of 0.5 eV. In five defects' cells, a cutoff of 600 eV or four k-points moved r²SCAN's shifts by at most 0.01 eV, or 2% of their mean size. Between gases, such shifts were within about 5% of those of PySCF with all electrons, though each metal had only two or three gases. No larger cell was tried, and no second code has repeated a film.", "lab_check": "Against hydroxyls' measured O 1s shifts in eight crystalline hydroxides and oxyhydroxides, r²SCAN's were 14% (0.16 eV) off on average, mostly too small, which passes our bar of 25%. LAK's and HSE06's were 12% off. In amorphous InGaZnO₄, ZnGa₂O₄ and ZnAl₂O₄, seven separations of O 1s from a metal's line, less the same in that metal's own oxide, were 92% (0.23 eV) off in r²SCAN, which misses that bar, though the sources themselves scatter by 0.1 to 0.3 eV. The shifts of metal–metal bonds in GaSe and InSe had the right sign and were 33% too small, but are too few for a test. No shift at a vacancy or a hydride was checked.", "series": "XPS shifts: pairs of H in oxygen vacancies in amorphous In–Ga–Zn oxide (In:Ga:Zn = 2:1:1)", "cell": {"name": "cell 6, site 131", "atoms_with_no_defect": "In36 Ga18 Zn18 O99", "side_Å": 13.0, "film's_density_g/cm³": 6.1}, "charge": "+2", "hydrogen_is": "one H on metal and a hydroxyl", "metals_about_the_vacant_site_in_the_perfect_film": "In3", "atoms_within_4_Å_of_the_defect_or_described_below,_by_their_numbers_in_this_cell,_xyz_in_Å": "the vacant site: 0.15 -0.20 0.49; H 170: 0.00 0.00 0.00; H 171: 0.94 1.04 -2.00; O 141: 1.64 1.39 -1.40; In 25: -1.48 -1.04 -0.04; O 128: -0.40 0.68 -3.21; In 18: 0.15 1.92 0.24; In 31: 0.41 -0.58 2.77; O 150: -1.48 -0.92 2.07; O 142: 1.24 1.35 1.98; O 117: 0.08 -2.64 0.07; In 32: 1.24 0.67 -4.53; In 11: 3.32 -0.10 -1.70; O 158: -1.65 1.91 -0.93; O 81: 1.80 2.76 -3.91; In 15: 1.68 3.70 -2.06; Ga 42: -1.66 1.95 -2.81; O 79: 2.92 -0.24 -3.77; O 145: 2.33 -1.23 2.24; O 157: -1.46 -1.89 -1.98; In 16: 2.11 -2.63 0.75; Ga 53: 0.46 -2.47 -1.90; O 121: 2.24 -1.98 -1.31; O 97: 0.91 3.84 -0.13; O 146: 0.69 -1.95 -3.72; O 124: -0.99 2.89 1.74; O 119: -3.54 -1.04 -0.06; In 7: -1.35 -1.13 -4.02; O 162: -1.36 3.69 -3.32; In 0: 3.32 1.16 2.09; O 86: 4.84 1.23 -2.41; O 164: 4.11 0.47 0.26", "atoms": [{"line": "O 1s of atom 141", "is": "a hydroxyl's O", "neighbours_(and_how_many_O_each_metal_has)": "In at 2.27 Å (6 O), In at 2.27 Å (5 O), In at 2.40 Å (5 O); H at 0.987 Å", "from_the_defect_Å": 0.99, "in_the_perfect_film": "In at 2.14 Å (6 O), In at 2.25 Å (6 O), In at 2.25 Å (5 O), In at 2.42 Å (5 O)", "moved_from_there_Å": 0.3, "initial-state_shift_in_r²SCAN_eV": 1.03, "of_which_the_change_from_the_perfect_film_eV": 1.27, "shift_with_the_hole_eV": {"r²SCAN": 1.49, "LAK": 1.65, "HSE06": 1.53}}, {"line": "In 3d of atom 25", "is": "the nearest metal to an H on metal", "neighbours": "O at 2.06, 2.11, 2.12 and 2.24 Å; H at 1.81 Å; nearest metal Ga at 3.04 Å", "from_the_defect_Å": 1.81, "in_the_perfect_film": "O at 2.02, 2.06, 2.12, 2.17 and 2.22 Å; nearest metal Ga at 3.00 Å", "moved_from_there_Å": 0.2, "initial-state_shift_in_r²SCAN_eV": 0.48, "of_which_the_change_from_the_perfect_film_eV": 0.44, "shift_with_the_hole_eV": {"r²SCAN": 0.33, "LAK": 0.33, "HSE06": 0.35}}], "other_atoms_within_4_Å": {"columns": "the atom (and its neighbours), its distance from the defect in Å, its initial-state shift in r²SCAN, and the change in that from the perfect film, in eV", "rows": ["O 128 (In2Ga) 1.84 0.12 0.23", "In 18 (5 O and 1 H, was 6 O) 1.94 0.07 0.80", "In 31 (5 O, was 6 O) 2.32 0.30 -0.03", "O 150 (In3, was In4) 2.38 0.28 -0.03", "O 142 (In4) 2.41 0.46 0.77", "O 117 (In3Ga) 2.48 0.50 0.81", "In 32 (5 O) 2.57 0.12 0.20", "In 11 (6 O) 2.66 0.58 0.19", "O 158 (InGa2) 2.69 0.21 0.21", "O 81 (In2Ga) 2.71 -0.33 0.09", "In 15 (5 O) 2.76 0.04 0.30", "Ga 42 (4 O) 2.87 0.04 0.16", "O 79 (In3) 2.94 -0.23 -0.07", "O 145 (In4, was In3) 2.98 0.51 0.43", "O 157 (In3Ga) 3.10 0.24 0.04", "In 16 (5 O) 3.14 0.36 0.33", "Ga 53 (5 O) 3.15 0.33 0.13", "O 121 (In3Ga) 3.26 0.72 0.12", "O 97 (In2Ga) 3.37 -0.14 0.39", "O 146 (In2Ga) 3.45 -0.26 0.05", "O 124 (In3) 3.51 -0.56 0.34", "O 119 (In2Zn2) 3.69 0.52 -0.03", "In 7 (6 O) 3.75 -0.29 0.31", "O 162 (InGa2) 3.75 0.17 0.12", "In 0 (5 O, was 4 O) 3.80 0.42 0.24", "O 86 (InGaZn, was InGaZn2) 3.92 0.28 0.06", "O 164 (In2Zn2) 3.94 0.89 0.04"]}, "initial-state_shifts_in_r²SCAN_of_the_cell's_97_O_other_than_a_hydroxyl's": {"mean_change_from_the_perfect_film_of_the_17_within_4_Å_eV": 0.21, "greatest_eV": {"here": 0.89, "at_the_same_sites_in_the_perfect_film": 0.85}, "number_over_+0.8_eV": {"here": 1, "at_the_same_sites_in_the_perfect_film": 1}}, "rough_addition_to_the_shifts_beside_the_defect_if_it_were_alone,_with_no_background_or_free_carriers,_as_a_point_charge_in_the_film's_calculated_static_permittivity_eV": 0.38, "mean_seconds_for_one_hole_on_16_vCPUs,_with_the_last_two_starting_from_r²SCAN's_orbitals": {"the start in PBEsol": 248, "r²SCAN": 351, "LAK": 533, "HSE06": 2522}, "run_times": ["r²SCAN ground state, with core levels and field gradients, in VASP, 2 runs (171 to 172 atoms): 636 to 719 s each on 16 vCPUs (AMD EPYC, Intel Xeon).", "single points with a core hole in r²SCAN, then LAK, then HSE06, in VASP, 2 runs (172 atoms): 2,949 to 4,364 s each on 16 vCPUs (AMD EPYC).", "LAK ground state, with core levels and field gradients, in VASP (172 atoms): 532 s on 16 vCPUs (AMD EPYC).", "HSE06 ground state, with core levels and field gradients, in VASP (172 atoms): 4,116 s on 16 vCPUs (AMD EPYC)."]}